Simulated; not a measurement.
{"property": "XPS core-level shifts at a defect", "host": "α-Al₂O₃", "formula": "Al2O3", "space_group": "R-3c", "defect": "Mg on a site of Al", "symbol": "Mg_Al(-1)", "charge": -1, "series": ["Core-level shifts of the host's atoms around a guest on a site of Al in α-Al₂O₃"], "method": "Every value is calculated by DFT, and not measured, in the plane-wave PAW program VASP 6.6.1. The cell has 190 sites, on a lattice from r²SCAN in our DFT code, with one mean-value k-point, a cutoff of 410 eV and the PAW files Al_GW, Mg_GW and O. The start is the lowest state of this charge in an earlier search of many sites, shapes and spins, in r²SCAN and HSE06. Its relaxation is in the meta-GGA r²SCAN, as a closed shell. That state's bonds, charges and core levels are used to choose at most three atoms, within 5.5 Å of the defect. On that structure, r²SCAN, the screened hybrid HSE06 and the GGA PBEsol give each one's binding energy as the difference of two total energies (ΔSCF), without and with a whole core hole. Its electron leaves the cell, the valence electrons relax, and the atoms and the other core electrons are held. The hole has no spin, and there is no spin–orbit coupling. Such an energy holds a constant of the PAW file, so only its shift is given, from a reference in the same supercell. Our own code aligns each cell with the perfect one by its far atoms' core levels, and takes out the potential of a charged defect's images, as Kumagai and Oba's point charges (Phys. Rev. B 89, 195205) in the crystal's calculated static permittivity. Bader charges are from critic2, with the smooth valence density summed in the whole density's basins, so they can differ from all-electron ones. The warm-ups start from neutral atoms' density, which in a charged cell draws a harmless warning from VASP's mixer (BRMIX).", "definitions": "A positive shift is to a higher binding energy. It's that between two peaks of one sample, with one Fermi level, in the limit of few defects. A defect that moves the Fermi level also moves all the peaks together, which isn't counted. A charged defect's own potential is counted, with no screening by free carriers or by a nearby defect of the other sign. The initial-state part is from the Kohn–Sham core level in the ground state, and the screening part is the rest, which is negative where the electrons screen the hole better than at the reference. The final state is the one that an SCF with a closed shell reached, and there are no satellites, widths or intensities. Few atoms lie beside a dilute defect, so a shift doesn't show that its peak could be seen. A small v is a vacancy.", "lab_check": "This method missed its lab check, whose mark was a mean miss of 25%. On 36 shifts of a host's atom with one or two known bonds changed, r²SCAN's mean miss was 0.63 eV, or 56% of the measured shifts' mean size (59% in HSE06 and 52% in PBEsol). Of the 34 that were measured at 0.3 eV or more, it gave 33 the right sign and 1 almost no shift, but it gave the smaller shift of Si–H in silicon the wrong sign. All are lines of O, C, Si, Ge or As, so no metal's line was checked, and none was measured at a lone defect in a bulk crystal. They are of the same bond at a surface, at an interface or in a film, where its strain, screening and charge differ. Our shift was too large in 13 of the 14 where our defect was charged (mostly O–H), and too small in 15 of the 22 where it was neutral. On 6 shifts between two forms of a guest, mostly in heavily doped or implanted samples, r²SCAN's mean miss was 2.55 eV (89%), with every sign right. Most of that miss is from two shifts in SiO₂ between forms of opposite charge, which it made about 2.5 times too large.", "known_error": "In our tests in r²SCAN, a cell about twice as large moved 35 shifts at 16 charged defects by a mean 0.02 eV (1.5% of their mean size) and at most 0.08, and 12 shifts at 6 neutral ones by a mean 0.04 eV (6%) and at most 0.15, at a deep defect in silicon. A cutoff of 600 eV with harder PAW files for the light elements moved 20 shifts by a mean 0.01 eV (0.7%). Like atoms' core levels in the perfect cells differ by up to 0.04 eV, and mostly by under 0.01, so a shift of under 0.1 eV means little. Searching 61 defects again, with three times the random moves, found a lower state at 7 of their 183 stable charges (4%).", "notes": ["Mg's own line isn't given, as this defect is the reference for Mg's other forms in this crystal.", "In our tests on a few gas molecules, the frozen core of this PAW file for Al put two Al 2p shifts a mean 0.15 eV (12%) off all-electron ΔSCF's in PySCF."], "lines": [{"line": "O 1s", "atom": "O2", "which": "the O whose bonds the defect changes most, or one of several such, which is on or near a site of its own, 1.9 Å from the nearest part of the defect", "neighbours_in_r²SCAN": "3 Al at 1.81 to 1.92 Å and 1 Mg at 1.95 Å", "Bader_charge_in_r²SCAN_e": -1.66, "against": "the line of O in the perfect crystal", "shift_eV": {"r²SCAN": -0.87, "HSE06": -0.87, "PBEsol": -0.85}, "agreement_between_methods": "The three methods agree on the sign. They span 0.02 eV, or 2% of their mean size.", "parts_in_r²SCAN_eV": {"initial_state": -0.99, "screening": 0.12}, "alignment_and_images_included_in_r²SCAN_eV": -0.36, "reference_sites_in_r²SCAN": [{"neighbours": "4 Al at 1.86 to 1.97 Å", "Bader_charge_e": -1.67}]}, {"line": "Al 2p", "atom": "Al8", "which": "of the Al at and around the defect, the one with the largest initial-state shift, which is on or near a site of its own, 2.7 Å from the nearest part of the defect", "neighbours_in_r²SCAN": "6 O at 1.89 to 1.93 Å", "Bader_charge_in_r²SCAN_e": 2.51, "against": "the line of Al in the perfect crystal", "shift_eV": {"r²SCAN": -0.57, "HSE06": -0.57, "PBEsol": -0.55}, "agreement_between_methods": "The three methods agree on the sign. They span 0.02 eV, or 4% of their mean size.", "parts_in_r²SCAN_eV": {"initial_state": -0.57, "screening": 0.0}, "alignment_and_images_included_in_r²SCAN_eV": -0.35, "reference_sites_in_r²SCAN": [{"neighbours": "6 O at 1.86 to 1.97 Å", "Bader_charge_e": 2.51}]}], "structure_in_r²SCAN": {"shape": "One Mg lies on a 6-fold site of Al, with 6 O at 1.95 to 2.09 Å.", "largest_force_eV_per_Å": 0.02, "triplet_above_the_closed_shell_at_this_structure_and_k_point_eV": 7.51, "nearest_and_most_shifted_atoms": {"columns": "atom, x, y and z (Å from the defect's middle), Bader charge (e), and initial-state shift (eV; Al 2p and O 1s) from its own site in the perfect crystal, or for one of the defect's own atoms from its reference", "rows": ["Mg1 0.000 0.000 0.000 +1.66 –", "O2 -0.997 -1.465 0.810 -1.66 -0.99", "O3 -0.770 1.597 0.810 -1.66 -0.99", "O4 1.768 -0.131 0.810 -1.66 -0.99", "O5 -1.505 -0.014 -1.448 -1.66 -0.90", "O6 0.740 1.311 -1.448 -1.66 -0.90", "O7 0.765 -1.296 -1.448 -1.66 -0.90", "Al8 0.000 0.000 -2.661 +2.51 -0.57", "Al9 2.360 -1.358 -0.549 +2.51 -0.48", "Al10 -2.356 -1.364 -0.549 +2.51 -0.48", "Al11 -0.004 2.723 -0.549 +2.51 -0.48", "Al12 -0.008 -2.752 1.614 +2.51 -0.45", "Al13 2.388 1.369 1.614 +2.51 -0.45", "Al14 -2.380 1.384 1.614 +2.51 -0.45", "O15 1.648 -2.643 0.776 -1.68 -0.39", "O16 1.466 2.749 0.777 -1.68 -0.39"]}, "primitive_cell_Å": ["-4.7596 0.0000 0.0000", "2.3798 -4.1219 0.0000", "-2.3798 1.3740 4.3321"], "supercell_matrix": [[-2, -3, -1], [0, 2, -1], [3, 0, -1]], "nearest_image_Å": 12.7}, "run_times": ["r²SCAN relaxation in VASP, with core levels and a triplet's single point (190 atoms): 739 s on 16 vCPUs (AMD EPYC).", "r²SCAN relaxation of the perfect cell in VASP, with core levels and Bader charges (190 atoms): 284 s on 16 vCPUs (AMD EPYC).", "r²SCAN single point in VASP, and its Bader charges in critic2, 2 runs (190 atoms): 188 to 226 s each on 16 vCPUs (AMD EPYC, Intel Xeon).", "r²SCAN single points without a core hole and with each, in VASP, from a semilocal warm-up, 3 runs (190 atoms): 305 to 773 s each on 16 vCPUs (AMD EPYC).", "HSE06 single point without a core hole, in VASP, from a semilocal warm-up, 2 runs (190 atoms): 979 to 1,522 s each on 16 vCPUs (AMD EPYC).", "HSE06 single point with a core hole, in VASP, from a semilocal warm-up, 4 runs (190 atoms): 728 to 1,133 s each on 16 vCPUs (AMD EPYC, Intel Xeon).", "PBEsol single points without a core hole and with each, in VASP, from a semilocal warm-up, 3 runs (190 atoms): 177 to 247 s each on 16 vCPUs (AMD EPYC, Intel Xeon).", "PBEsol single point without a core hole, in VASP, from a semilocal warm-up (190 atoms): 63 s on 16 vCPUs (Intel Xeon)."]}